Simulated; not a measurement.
{"formula": "Rb2MoO2F4", "space_group": "Ama2", "property": "orbital make-up of the electronic states", "method": {"name": "r²SCAN, with Löwdin's projections of the states", "program": "our DFT code", "known_error": "In our tests on 61 crystals, our DFT code and VASP agreed within 0.05 eV on a centre and 1 point on a share nine times in ten, but another choice of orbitals often changes a share by 10 to 60% of itself, and typically moves a centre by 0.1 eV, or by 0.3 for an early metal's d and 0.7 for a metal's p."}, "notes": ["Our DFT code projects the states on free atoms' orbitals, made orthogonal by Löwdin's method, and our own script averages over energy, so counts and shares are approximate.", "A shell's centre is the mean energy of the middle 80% of its filled states, over all its element's atoms, and its marks are the means around their 10% and 90% points. Its count includes its share of the bonds, so a formally empty shell has one too.", "What a shell has below the lowest energy that is counted, as in the 2s bands of N, O and F, is left out, so its count can be short.", "Energies are from the valence-band top, and states are counted down to −12 eV, or −17 for Rb 4p. A shell may have gaps between its marks, so its centre is a mean and needn't be a level. Weight in a distant band can pull a mark far out, and the centre too.", "The shares of the highest filled and the lowest empty state are means over any states that are degenerate with them. Those within 0.3 eV can differ, since a flatter band nearby can outweigh that state.", "The rest of the states lies in shells that aren't named, such as most elements' outer s, or in no orbital, as between the atoms. Most metals' empty p shells aren't projected on, so their neighbours' counts and shares take in part of that weight.", "These states are calculated without spin–orbit coupling, which would split Rb 4p.", "The remaining notes are on the crystal's structure and ground state.", "In a wide-gap oxide of Ti, V, Nb, Ta, Mo or W, the gap in r²SCAN is typically 0 to 15% below the measured edge of absorption, by our tests."], "structure": {"cell": {"a": 7.06, "b": 14.106, "c": 6.044}, "sites": [["Rb", "4b", 0.25, 0.0475, 0], ["Rb", "4b", 0.25, 0.2282, 0.4877], ["Mo", "4b", 0.25, 0.385, 0.0106], ["O", "8c", 0.0619, 0.3839, 0.1918], ["F", "4b", 0.25, 0.018, 0.458], ["F", "4b", 0.25, 0.2475, 0.974], ["F", "8c", 0.0694, 0.378, 0.7449]], "relaxed_in": "r²SCAN", "starting_structure": "a calculated one from the Materials Project"}, "values": {"filled_shells": {"Rb 4p": {"electrons_per_atom": 6.0, "centre_eV": -7.61, "lower_mark_eV": -7.9, "upper_mark_eV": -7.2}, "Mo 4d": {"electrons_per_atom": 3.2, "centre_eV": -3.77, "lower_mark_eV": -4.6, "upper_mark_eV": -1.9}, "O 2p": {"electrons_per_atom": 4.6, "centre_eV": -1.54, "lower_mark_eV": -3.8, "upper_mark_eV": -0.1}, "F 2p": {"electrons_per_atom": 5.6, "centre_eV": -2.25, "lower_mark_eV": -4.2, "upper_mark_eV": -1.0}}, "shares_within_0.3_eV_of_the_valence_band_top_percent": {"O 2p": 84, "F 2p": 15, "the rest": 1}, "shares_within_0.3_eV_of_the_conduction_band_bottom_percent": {"Mo 4d": 61, "O 2p": 21, "F 2p": 12, "the rest": 5}, "shares_of_the_highest_filled_state_percent": {"O 2p": 85, "F 2p": 14, "the rest": 1}, "shares_of_the_lowest_empty_state_percent": {"Mo 4d": 62, "O 2p": 19, "F 2p": 12, "the rest": 7}}, "ground_state": {"method": "r²SCAN", "program": "our DFT code", "energy_above_hull_meV_per_atom": 0, "magnetic_order": "none"}, "notes_on_the_results": {"notes": ["The highest energy at which Rb 4p holds most of the states is −7.39 eV, and the next band begins 2.55 eV above that."]}, "run_times": {"this_property": ["Our DFT code, r²SCAN single point with density of states (18 atoms, 100 k-points, 800-point k-mesh for the density of states): 82 s on 16 vCPUs (Intel Xeon)."]}}